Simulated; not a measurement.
{"material": "amorphous Ge₀.₇Hf₀.₃O₂ on monolayer MoTe₂", "family": "amorphous insulators on monolayer channels", "design": {"channel": "MoTe2", "host": "Ge", "guest": "Hf", "share": 0.3, "nitrogen": 0}, "what": "band alignment of amorphous Ge₀.₇Hf₀.₃O₂ and monolayer MoTe₂, as the mean of 16 stacks", "method": "A stack is periodic, with one perfect trigonal prismatic sheet of 12 formula units between the two faces of a film of the insulator. The film was melted and quenched alone by the learned potential PET-MAD, with every mass set to 25 u, and four hydrogens on each face, which extra anions balance (two H₂O in an oxide). Restraints kept it within 21 Å, the anions apart, and each hydrogen on an anion near its face. That potential, with D3's dispersion, laid the sheet on the film and set the stack's height. Then r²SCAN+rVV10 relaxed its atoms for up to about eight steps at Γ, and r²SCAN at one other k-point lined up the sheet and the film's middle by the potentials at their atoms. The insulator's edges are medians over 6 cells of the glass alone, which PET-MAD quenched and r²SCAN relaxed. They are from PBE0 with 1/ε∞ of exact exchange, in one snapshot of PET-MAD's zero-point and 300 K vibrations. The sheet is cut from the 2H crystal, as r²SCAN+rVV10 relaxes that. Its edges are the free sheet's in HSE06, each moved as spin–orbit coupling moves r²SCAN's. The code is our DFT code, but for the crystal, the spin–orbit shifts and the glass's ε∞, which are VASP's. The optical permittivity is from r²SCAN in VASP.", "check_against_measurements": {"summary": "This method failed its check, against 20 barriers for holes by photoemission on MoS₂ and WS₂ of one or more layers. A change of insulator was 1.31 eV off (root mean square), where 0.5 was allowed and predicting no change gives 1.28. The values were 1.0 eV off, and the worst, one each of TiO₂ and ZnO, 2.5 eV. Three changes of channel on silica were 0.95 eV off, against 0.57. Six conduction edges by internal photoemission were from 0.4 eV too low to 1.4 eV too high. These figures are from before hydrogen was tethered to the anions in the melt. The channel's gap, which the barrier for electrons subtracts, is unchecked, as are the density, the permittivity and the bonds.", "properties": {}}, "caveats": ["The barriers rest on the dipoles of the film's faces, which the potential and the assumed amount of hydrogen set, and the standard errors leave that out. The potential feels no long-range field, and nothing keeps a film unpolarised. So a stack's barriers are for the film's middle, between faces whose own can differ by 2 eV. An insulator that is grown on a sheet may meet it quite differently, and its screening of the sheet's gap isn't included.", "A stack has a gap if r²SCAN gives it over 0.3 eV at its one k-point. The others are averaged in, and the mean is unsound if they are the majority.", "By our own rule, a cell is partly crystallised if its cations' strongest Bragg peak is over half a perfect crystal's. Glassy ones have 0.15 to 0.4 of it, and some lie between.", "The hybrid's gaps of these glasses can miss those of real films by about 2 eV either way. Silica's is 9.9 eV against a measured 8.9 (Afanas'ev and Stesmans, 2000).", "The quick quench leaves defects in some films, such as molecules of water, or silicon with under four anions."], "percent_of_stacks_with_a_gap": 93.75, "channel_gap_ev": 1.373, "values": {"electron_barrier_ev": 0.356, "hole_barrier_ev": 4.856, "insulator_gap_ev": 6.585, "density_g_cm3": 4.698, "optical_permittivity": 2.821}, "standard_errors_of_sampling": {"electron_barrier_ev": 0.09, "hole_barrier_ev": 0.101, "insulator_gap_ev": 0.089, "density_g_cm3": 0.081, "optical_permittivity": 0.035}, "standard_deviation_between_stacks_ev": 0.31, "with_the_glass_edges_from": {"r2scan": {"electron_barrier_ev": -0.553, "hole_barrier_ev": 3.161}, "hse06": {"electron_barrier_ev": -0.179, "hole_barrier_ev": 3.945}, "dielectric_dependent_pbe0_at_rest": {"electron_barrier_ev": 0.535, "hole_barrier_ev": 4.981}}, "partly_crystallised_but_counted_with_the_rest": {"stacks": "0 of 16", "cells_of_the_glass": "0 of 6"}, "estimate_for_four_sheets": {"how": "No such stack was calculated. Four free sheets' edges are placed by the potentials at their outermost sheet's atoms, in the monolayer's line-up. They are from a 6×6 k-mesh, which can widen the gap by about 0.1 eV.", "electron_barrier_ev": 0.376, "hole_barrier_ev": 4.849, "channel_gap_ev": 1.36}, "definitions": "The barrier for holes is the channel's valence edge less the insulator's, and that for electrons is the insulator's conduction edge less the channel's. By our own rule, the glass's valence edge passes over one filled level for every 20 anions, which in oxides usually puts it 0.2 to 0.7 eV under the highest, and with nitrogen can put it further. Its conduction edge passes over up to as many empty levels that are spread over fewer than ten atoms.", "run_times": ["r²SCAN and HSE06 on the channel in our DFT code, 2 runs (3 to 12 atoms): 17 to 235 s each on 16 vCPUs (AMD EPYC, Intel Xeon).", "melt, quench and vibrations of the glass with PET-MAD, 6 runs (111 atoms): 2,242 to 2,909 s each on 4 vCPUs (AMD EPYC).", "r²SCAN relaxation of the glass in our DFT code, 6 runs (111 atoms): 162 to 898 s each on 16 vCPUs (AMD EPYC).", "levels of the glass in our DFT code, once with HSE06 and twice with dielectric-dependent PBE0, 6 runs (111 atoms): 508 to 974 s each on 16 vCPUs (AMD EPYC).", "melt and quench of the film with PET-MAD, 16 runs (162 atoms): 1,627 to 1,963 s each on 4 vCPUs (AMD EPYC, Intel Xeon).", "relaxation of the sheet on the film with PET-MAD and D3, 16 runs (198 atoms): 439 to 811 s each on 4 vCPUs (AMD EPYC, Intel Xeon).", "r²SCAN+rVV10 relaxation of the stack in our DFT code, 16 runs (198 atoms): 137 to 409 s each on 16 vCPUs (AMD EPYC)."]}